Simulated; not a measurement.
{"formula": "LaAg3Si2", "space_group": "C2/m", "property": "electric field gradients and quadrupole couplings", "method": {"name": "r²SCAN", "program": "dft", "known_error": "In our tests on 74 crystals, 83 quadrupole couplings of various elements lay typically 10% from the measured ones, and within 25% four times in five, though small ones can be far off."}, "notes": ["The gradients are for atoms at rest. Vzz is the tensor's principal value of largest size. A coupling is the size of eQVzz/h, for the isotope's tabulated quadrupole moment Q (Stone, IAEA, INDC(NDS)-0833, 2021). A site's number counts its element's sites in the structure's order."], "caution": "Some of these results are doubtful; see the notes after them.", "structure": {"cell": {"a": 15.9, "b": 4.266, "c": 7.726, "beta": 115.36}, "sites": [["La", "4i", 0.1505, 0, 0.0704], ["Ag", "4i", 0.0421, 0, 0.3698], ["Ag", "4i", 0.3165, 0, 0.5616], ["Ag", "4i", 0.3978, 0, 0.3012], ["Si", "4i", 0.1937, 0, 0.6974], ["Si", "4i", 0.4829, 0, 0.8396]], "relaxed_in": "r²SCAN", "starting_structure": "a calculated one from the Alexandria database"}, "values": {"sites": {"La": {"Vzz_1e21_V_per_m2": 0.88, "asymmetry": 0.02, "Vzz_axis": "towards a neighbouring Si", "isotope": "139La", "quadrupole_coupling_size_MHz": 4.38, "highest_NQR_line_MHz": 0.939}, "Ag1": {"Vzz_1e21_V_per_m2": 3.91, "asymmetry": 0.81}, "Ag2": {"Vzz_1e21_V_per_m2": 2.63, "asymmetry": 0.49}, "Ag3": {"Vzz_1e21_V_per_m2": 8.61, "asymmetry": 0.34}, "Si1": {"Vzz_1e21_V_per_m2": -1.03, "asymmetry": 0.09}, "Si2": {"Vzz_1e21_V_per_m2": -0.87, "asymmetry": 0.29}}}, "ground_state": {"method": "r²SCAN", "program": "dft", "energy_above_hull_meV_per_atom": 75, "magnetic_order": "none"}, "notes_on_the_results": {"notes": ["At Ag1, Ag2, Ag3, Si1 and Si2, a coarser mesh of k-points may change the gradient by up to a quarter, or by 0.04 × 10²¹ V/m² where it is small.", "Where the asymmetry is near 1, Vzz's sign and axis say little."]}, "run_times": {"this_property": ["r²SCAN single point with electric field gradients, 2 runs (12 atoms): 15 s (384 k-points) and 33 s (972 k-points) on 16 vCPUs (Intel Xeon)."]}}